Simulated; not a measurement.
{"formula": "Sc4W2In3C3", "space_group": "C2/c", "property": "orbital make-up of the electronic states", "method": {"name": "r²SCAN, with Löwdin's projections of the states", "program": "our DFT code", "known_error": "In our tests on 61 crystals, our DFT code and VASP agreed within 0.05 eV on a centre and 1 point on a share nine times in ten, but another choice of orbitals often changes a share by 10 to 60% of itself, and typically moves a centre by 0.1 eV, or by 0.3 for an early metal's d and 0.7 for a metal's p."}, "notes": ["Our DFT code projects the states on free atoms' orbitals, made orthogonal by Löwdin's method, and our own script averages over energy, so counts and shares are approximate.", "A shell's centre is the mean energy of the middle 80% of its filled states, over all its element's atoms, and its marks are the means around their 10% and 90% points. Its count includes its share of the bonds, so a formally empty shell has one too.", "Energies are from the Fermi level, and states are counted down to −17 eV. A shell may have gaps between its marks, so its centre is a mean and needn't be a level. Weight in a distant band can pull a mark far out, and the centre too.", "Densities of states are of both spins, and are converged to about 5%, except beside narrow peaks and in dips. Those at the Fermi level are averaged over about 0.1 eV, so beside a steep edge they take in its tail.", "The rest of the states lies in shells that aren't named, such as most elements' outer s, or in no orbital, as between the atoms. Most metals' empty p shells aren't projected on, so their neighbours' counts and shares take in part of that weight.", "The d shell of Sc is wide enough to take in part of the neighbours' states, so its weight in the filled states and at the Fermi level can be too high.", "These states are calculated without spin–orbit coupling, which would split In 5p and W 5d."], "structure": {"cell": {"a": 9.76, "b": 5.676, "c": 14.745, "beta": 103.14}, "sites": [["Sc", "8f", 0.1125, 0.0716, 0.0865], ["Sc", "8f", 0.2151, 0.0903, 0.4134], ["W", "8f", 0.0647, 0.4118, 0.9303], ["In", "4e", 0, 0.8858, 0.25], ["In", "8f", 0.1516, 0.4311, 0.2475], ["C", "4c", 0.25, 0.25, 0], ["C", "8f", 0.0785, 0.2642, 0.4999]], "relaxed_in": "r²SCAN", "starting_structure": "a calculated one from the Open Quantum Materials Database"}, "values": {"filled_shells": {"Sc 3d": {"electrons_per_atom": 1.9, "centre_eV": -2.36, "lower_mark_eV": null, "upper_mark_eV": -0.4}, "W 5d": {"electrons_per_atom": 4.8, "centre_eV": -3.1, "lower_mark_eV": null, "upper_mark_eV": -0.7}, "In 5s": {"electrons_per_atom": 1.2, "centre_eV": -5.49, "lower_mark_eV": -8.3, "upper_mark_eV": -2.0}, "In 5p": {"electrons_per_atom": 2.3, "centre_eV": -2.74, "lower_mark_eV": null, "upper_mark_eV": -0.8}, "C 2p": {"electrons_per_atom": 3.3, "centre_eV": -3.78, "lower_mark_eV": -5.2, "upper_mark_eV": -2.0}}, "states_at_the_fermi_level_per_eV_per_atom": 0.31, "mean_states_per_eV_per_atom_in_ranges_from_the_fermi_level": {"−1.5 to 0 eV": 0.52, "−0.3 to 0 eV": 0.35, "0 to 0.3 eV": 0.31, "0 to 1.5 eV": 0.38}, "shares_at_the_fermi_level_percent": {"Sc 3d": 40, "W 5d": 29, "In 5p": 16, "C 2p": 7, "In 5s": 4, "the rest": 5}, "states_at_the_fermi_level_per_eV_per_atom_of_its_element": {"Sc 3d": 0.37, "W 5d": 0.53, "In 5s": 0.046, "In 5p": 0.19, "C 2p": 0.087}}, "ground_state": {"method": "r²SCAN", "program": "our DFT code", "energy_above_hull_meV_per_atom": 0, "magnetic_order": "none"}, "notes_on_the_results": {"notes": ["Part of Sc 3d lies far down, among the s bands, which pull its lower mark down to −7.3 eV, so that isn't given as a value.", "Part of W 5d lies far down, among the s bands, which pull its lower mark down to −7.3 eV, so that isn't given as a value.", "Part of In 5p lies far down, among the s bands, which pull its lower mark down to −6.9 eV, so that isn't given as a value.", "Within 1.5 eV of the Fermi level the density of states, per eV and atom and averaged over about 0.1 eV, is highest (0.85) at the lower end of that range. Within 1.5 eV of the Fermi level it is lowest (0.26) at +0.80 eV."]}, "run_times": {"this_property": ["Our DFT code, r²SCAN single point with density of states (24 atoms, 8×8×8 k-mesh, 14×14×14 k-mesh for the density of states): 5.6 min on 16 vCPUs (AMD EPYC)."]}}